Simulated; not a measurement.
{"formula": "Rb2HgBr", "space_group": "Cmcm", "property": "band gap", "method": {"name": "HSE06, without phonons or spin–orbit coupling, but for the values that name the coupling", "program": "dft", "known_error": "In our tests HSE06 closed several narrow gaps, of up to 0.3 eV, and an optical one of 0.75 eV. A zero can also be false where the real crystal has a lower symmetry."}, "notes": ["The calculation keeps the crystal's symmetry, so it could miss a gap that needs orbitals or charges to order, or atoms to pair."], "structure": {"cell": {"a": 4.925, "b": 27.71, "c": 4.915}, "sites": [["Rb", "4c", 0, 0.0702, 0.25], ["Rb", "4c", 0, 0.3148, 0.25], ["Hg", "4c", 0, 0.4707, 0.25], ["Br", "4c", 0, 0.1923, 0.25]], "relaxed_in": "r²SCAN+rVV10", "starting_structure": "a calculated one from the Alexandria database"}, "values": {"band_gap_eV": 0.0, "band_gap_with_spin_orbit_eV": 0.0}, "ground_state": {"method": "r²SCAN+rVV10", "program": "dft", "energy_above_hull_meV_per_atom": 41, "band_gap_eV": 0.0, "band_gap_with_spin_orbit_eV": 0.0, "magnetic_order": "none"}, "notes_on_the_results": {"notes": ["When HSE06 is made self-consistent with spin–orbit coupling, there is still no gap."]}, "run_times": {"this_property": ["HSE06 single point with band energies (8 atoms, 60 k-points, bands at 9 k-points): 45 s on 16 vCPUs (Intel Xeon).", "r²SCAN+SOC single point with band energies (8 atoms, 96 k-points, with a search for the band edges over many further k-points): 14 s on 16 vCPUs (Intel Xeon).", "HSE06+SOC single point with band energies (8 atoms, 60 k-points, bands at 2 k-points): 2.3 min on 32 vCPUs (Intel Xeon).", "r²SCAN single point, 2 runs (8 atoms): 7 s (30 k-points) and 18 s (256 k-points) on 4 vCPUs (Intel Xeon).", "r²SCAN single point with band energies (8 atoms, 128 k-points, bands at 150 k-points): 9 s on 16 vCPUs (Intel Xeon).", "Together these used 94 vCPU-minutes."]}}